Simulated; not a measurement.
{"formula": "Li4PdCrO6", "space_group": "C2", "property": "relaxed structure and formation energy", "method": {"name": "r²SCAN", "program": "dft", "known_error": "On oxides and halides in our tests, it missed measured formation enthalpies by 0.07 eV per atom and volumes by 1% on average. Its competing phases and elements may have used any of our builds. Put on one zero, their energies agreed within 0.13 meV per atom in nine of ten, but about one magnetic run in fifty ended in another state."}, "notes": ["A learned potential took the relaxation's first steps, and DFT finished it. No distortion of lower symmetry was looked for, except any that an order of spins or orbitals brings, so the crystal may be unstable against one.", "The hull is built from a list of measured and predicted phases of these elements, in the same method. Most of those were relaxed by a learned potential and then loosely by DFT, which in a few left the potential's cell as it was.", "In our tests the cohesive energies of 22 transition metals missed by 0.4 eV per atom on average, and a compound carries its elements' errors in proportion.", "A label such as Li1 counts that element's sites, in the structure's order.", "Our list of phases has no other structure of this formula, so none was compared.", "r²SCAN can choose the wrong magnetic order, or give one to a crystal that really has none."], "caution": "Some of these results are doubtful; see the notes after them.", "values": {"formation_energy_eV_per_atom": -1.835, "energy_above_hull_meV_per_atom": 50, "cohesive_energy_eV_per_atom": 4.41, "band_gap_eV": 0.43, "gap_is_direct": false, "least_direct_gap_eV": 0.5, "density_g_per_cm3": 4.49, "volume_Å3_per_atom": 8.7, "magnetic_order": "ferromagnetic", "kind_of_order_is_decided_in_this_method": false, "net_moment_μB_per_formula_unit": 2.0, "dimensions_of_bonding": 3, "is_polar": true, "nearest_neighbours_Å": {"Cr–O": 1.89, "Pd–O": 1.99, "Li–O": 2.04}, "neighbours": {"Li1, Li2 and Li3": "6 O at 2.04 to 2.22 Å [LiO₆ octahedron, angles 81 to 97°]", "Li4": "6 O (2 at 2.07, 2 at 2.08 and 2 at 2.13 Å) [LiO₆ octahedron, angles 82 to 95°]", "Pd": "6 O (2 at 1.99, 2 at 2.00 and 2 at 2.01 Å) [PdO₆ octahedron, angles 82 to 94°]", "Cr": "6 O (2 at 1.89, 2 at 1.92 and 2 at 1.96 Å) [CrO₆ octahedron, angles 86 to 93°]", "O1, O2 and O3": "1 Cr at 1.89 to 1.96 Å, 1 Pd at 1.99 to 2.01 Å and 4 Li at 2.04 to 2.22 Å"}, "shortest_distances_of_other_pairs_Å": {"Li–Li": 2.84, "Li–Pd": 2.88, "Pd–Cr": 2.89, "Li–Cr": 2.9}, "lowest_mixture_of_other_formulas": [{"formula": "Li3CrO4", "space_group": "Pmn2_1", "share_of_atoms": 0.667, "formation_energy_eV_per_atom": -2.207, "structure_is_from": "the Materials Project"}, {"formula": "Li2PdO3", "space_group": "C2/m", "share_of_atoms": 0.2, "formation_energy_eV_per_atom": -1.443, "structure_is_from": "the Materials Project"}, {"formula": "LiPd3O4", "space_group": "P-43n", "share_of_atoms": 0.133, "formation_energy_eV_per_atom": -0.94, "structure_is_by_analogy": true}], "energy_above_that_mixture_meV_per_atom": 50}, "structure": {"cell": {"a": 5.025, "b": 8.718, "c": 5.045, "beta": 109.19}, "sites": [["Li", "2a", 0, 0, 0], ["Li", "2a", 0, 0.3261, 0], ["Li", "2a", 0, 0.6731, 0], ["Li", "2b", 0, 0.1697, 0.5], ["Pd", "2b", 0, 0.8336, 0.5], ["Cr", "2b", 0, 0.5023, 0.5], ["O", "4c", 0.2255, 0.6608, 0.7312], ["O", "4c", 0.2327, 0.4905, 0.2725], ["O", "4c", 0.2451, 0.3445, 0.7328]], "relaxed_in": "r²SCAN", "before_relaxation": {"source": "a calculated one from the Open Quantum Materials Database", "space_group": "C2", "cell": {"a": 5.043, "b": 8.701, "c": 5.06, "beta": 109.78}, "sites": [["Li", "2a", 0, 0, 0], ["Li", "2a", 0, 0.321, 0], ["Li", "2a", 0, 0.6608, 0], ["Li", "2b", 0, 0.1597, 0.5], ["Pd", "2b", 0, 0.8265, 0.5], ["Cr", "2b", 0, 0.4926, 0.5], ["O", "4c", 0.2294, 0.6539, 0.7379], ["O", "4c", 0.2401, 0.4891, 0.2673], ["O", "4c", 0.2453, 0.3398, 0.7334]]}}, "notes_on_the_results": {"notes": ["Through their 6 O, Li1 to Li3 each share edges with 8 Li, 2 Pd and 2 Cr, and corners with 2 Li (Li–O–Li 171 to 173°), 2 Pd and 2 Cr. Through its 6 O, Li4 shares edges with 6 Li, 3 Pd and 3 Cr, and corners with 6 Li (Li–O–Li 171 to 173°). Through its 6 O, Pd shares edges with 9 Li and 3 Cr, and corners with 6 Li. Through its 6 O, Cr shares edges with 9 Li and 3 Pd, and corners with 6 Li.", "The formation energy is relative to bcc Li, fcc Pd (ferromagnetic in r²SCAN, unlike the real metal; the moments lower that metal by about 10 meV per Pd atom), antiferromagnetic bcc Cr and O₂ molecules.", "The relaxed crystal is itself among the listed phases, one from OQMD.", "The magnetic order is undecided, since the lowest states are too close to rank with confidence.", "The gap depends on the order: in r²SCAN and on the same k-points, another state, with opposed spins and no net moment, has a gap that is 0.09 eV wider.", "The band gap is indirect, from a point near k = (0.33, 0, −0.56) to the zone-boundary point k = (0, 0, 0.5). Both edges of the gap belong to the majority spin. The least direct gap within one spin lies at the zone-boundary point k = (0.5, 0.5, −0.5). Here k is in the reciprocal axes of the conventional cell.", "Without a U, the gap in r²SCAN of a compound with moments on an open d shell can be several times too narrow."]}, "run_times": {"relaxation_and_ground_state": ["The learned potential PET-OMat, first guess at the structure, which DFT may not use (12 atoms): 12 s on 4 vCPUs (Intel Xeon).", "r²SCAN single point, 4 runs (12 atoms): from 7 s (192 k-points, light settings) to 14 s (192 k-points, spin-polarised, light settings) on 4 vCPUs (AMD EPYC), summing to 45 s.", "r²SCAN single point, 17 runs (spin-polarised): from 5 s (12 atoms, 240 k-points, light settings) to 2.1 min (48 atoms, 60 k-points, light settings) on 16 vCPUs, summing to 7.1 min.", "r²SCAN relaxation (12 atoms, 192 k-points, spin-polarised, 6 steps): 14 s on 16 vCPUs (AMD EPYC).", "r²SCAN single point with band energies, 2 runs (12 atoms, 450 k-points, spin-polarised): 13 s (bands at 65 k-points) and 23 s (bands at 309 k-points) on 16 vCPUs (AMD EPYC).", "Together these used 2.2 vCPU-hours."]}}